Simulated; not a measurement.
{"formula": "Sr2Sb2O2Te3", "space_group": "C2/m", "property": "electronic permittivity and Born charges", "method": {"name": "HSE06 perturbation theory, with the ions held, on the structure from r²SCAN+rVV10", "program": "dft", "known_error": "In our tests of HSE06 on 19 crystals without moments, the electronic permittivity was typically 2% from the measured one, and at worst 35% too low."}, "notes": ["The indices and the reflectance, at normal incidence, hold well below the gap and above the vibrations, and the polarisability is by Clausius and Mossotti's relation. A single permittivity is a mean over directions, and the single index and the reflectance follow from the mean electronic permittivity. The principal indices are listed lowest first, and the birefringence is their spread.", "Tensors have x along a and y in the plane of a and b, and a Born tensor is that of the atom at its site's listed position, with a row for each direction of the field. An element's sites are numbered in the structure's order.", "The structure's stability wasn't tested in HSE06.", "The values leave out spin–orbit coupling.", "The remaining notes are on the crystal's structure and ground state.", "Without spin–orbit coupling, a narrow gap in r²SCAN+rVV10 of a compound of Sb, Te, Hg or Tl can be too wide as well as too narrow."], "caution": "Some of these results are doubtful; see the notes after them.", "structure": {"cell": {"a": 13.977, "b": 4.225, "c": 9.596, "beta": 121.16}, "sites": [["Sr", "4i", 0.1167, 0, 0.4064], ["Sb", "4i", 0.3103, 0, 0.8535], ["O", "4i", 0.3122, 0, 0.6483], ["Te", "2a", 0, 0, 0], ["Te", "4i", 0.3706, 0, 0.2849]], "relaxed_in": "r²SCAN+rVV10", "starting_structure": "a guess, made by putting other elements into another crystal's structure, and relaxing or resizing it with learned potentials"}, "values": {"electronic_permittivity": 13.9, "refractive_index": 3.73, "principal_refractive_indices": [2.323, 3.981, 4.519], "birefringence": 2.197, "reflectance_below_the_gap": 0.333, "electronic_polarisability_Å3_per_formula_unit": 47.0, "electronic_permittivity_tensor": [[12.1, 0, 5.01], [0, 20.4, 0], [5.01, 0, 9.15]], "born_charges_e": [{"site": "Sr", "mean": 3.13, "tensor": [[2.74, 0, 1.09], [0, 2.92, 0], [0.11, 0, 3.73]]}, {"site": "Sb", "mean": 5.64, "tensor": [[4.62, 0, 1.33], [0, 8.98, 0], [1.51, 0, 3.33]]}, {"site": "O", "mean": -2.65, "tensor": [[-2.23, 0, 0.29], [0, -2.41, 0], [0.76, 0, -3.33]]}, {"site": "Te1", "mean": -4.2, "tensor": [[-3.83, 0, -1.87], [0, -6.11, 0], [-2.11, 0, -2.67]]}, {"site": "Te2", "mean": -4.02, "tensor": [[-3.22, 0, -1.77], [0, -6.44, 0], [-1.32, 0, -2.4]]}]}, "ground_state": {"method": "r²SCAN+rVV10", "program": "dft", "energy_above_hull_meV_per_atom": 0, "magnetic_order": "none"}, "notes_on_the_results": {"notes": ["Where the gap without exact exchange is narrow or closed, as it is here, HSE06's electronic permittivity can be far off."]}, "run_times": {"this_property": ["HSE06 single point (9 atoms, 36 k-points): 15 s on 16 vCPUs (AMD EPYC).", "HSE06 DFPT permittivity and Born charges with their ground state (9 atoms, 36 k-points, 1,024-point non-uniform k-mesh for the field's response in a reduced basis, 18-point k-mesh for the exact exchange in that response): 61 min on 32 vCPUs (Intel Xeon).", "Together these used 32 vCPU-hours."]}}